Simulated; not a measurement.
{"formula": "SrCa2PdO5", "space_group": "Immm", "property": "band gap", "method": {"name": "HSE06, without phonons or spin–orbit coupling, but for the values that name the coupling", "program": "dft", "known_error": "We have no test on such crystals, and in our tests on nine compounds of Pd, Pt or Ir without moments, none an oxide, fluoride or chloride, HSE06 missed the measured gap by 0.3 eV on average, either way."}, "notes": ["HSE06's band edges were sought on its k-mesh, at points where the ground state's bands lie at or near their edges, and where its own levels pointed to a narrower gap. So a place that symmetry doesn't fix is usually taken from those bands, and is only rough.", "Coordinates of k are in the reciprocal axes of the conventional cell."], "values": {"band_gap_eV": 1.48, "gap_type": "indirect", "valence_top_at": "near k = (0.51, 0, 0)", "conduction_bottom_at": "Γ", "least_direct_gap_eV": 1.74, "least_direct_gap_at": "Γ", "band_gap_with_spin_orbit_eV": 1.47}, "structure": {"cell": {"a": 3.834, "b": 5.657, "c": 11.134}, "sites": [["Sr", "2a", 0, 0, 0], ["Ca", "4j", 0.5, 0, 0.2899], ["Pd", "2c", 0.5, 0.5, 0], ["O", "2d", 0.5, 0, 0.5], ["O", "8l", 0, 0.2427, 0.3677]], "relaxed_in": "r²SCAN", "starting_structure": "a calculated one from the Alexandria database"}, "ground_state": {"method": "r²SCAN", "program": "dft", "energy_above_hull_meV_per_atom": 58, "band_gap_eV": 0.12, "magnetic_order": "none"}, "notes_on_the_results": {"notes": ["The gap with spin–orbit coupling is HSE06's, less the 0.01 eV that the coupling takes from the gap in r²SCAN on this structure."]}, "run_times": {"this_property": ["HSE06 single point with band energies (9 atoms, 135 k-points, bands at 10 k-points): 19 s on 16 vCPUs (AMD EPYC).", "r²SCAN+SOC single point with band energies (9 atoms, 128 k-points, with a search for the band edges over many further k-points): 13 s on 16 vCPUs (AMD EPYC).", "Together these used 8.5 vCPU-minutes.", "Of these, the runs added for a study of the band edges with spin–orbit coupling (methods run: r²SCAN+SOC) used 3.5 vCPU-minutes.", "A calculation may also rest on runs that weren't added for it."]}}